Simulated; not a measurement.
{"formula": "Sr3P4", "space_group": "Fdd2", "property": "point defect", "of": {"defect": "interstitial H"}, "method": {"name": "r²SCAN+rVV10 supercell at one k-point, searched from several starting structures in PBEsol, corrected for its size, and set against HSE06's band edges", "program": "VASP 6.6.1, with our DFT code for the band edges and the permittivity, and pydefect 0.10.1 for the correction", "known_error": "This sort of defect wasn't checked systematically, but donors' levels deeper than 0.1 eV were 0.4 eV from measured ones on average, and anion vacancies' 0.6 eV; formation energies were 0.5 eV off for Schottky and Frenkel pairs, nearly all in halides, and a like calculation of neutral oxygen vacancies was 0.8 eV off."}, "notes": ["Charges from +1 to −1 were calculated, in a supercell of 56 atoms whose images lie 11.7 Å apart. There, at one mean-value k-point, away from Γ, VASP relaxed 13 defect structures with PBEsol, and then, with r²SCAN+rVV10, the best at each charge that the defect held. A relaxation stops, often at its first step in the second functional, once it is predicted to gain under 4 meV more in the first or 8 meV in the second, and that gain is counted. One that runs out of steps may have up to 50 meV left. The size correction (after Kumagai and Oba) uses a static permittivity of 12.3 to 16.3 by axis.", "H₂ is taken as no richer than at 1000 K and 1 bar, and all else is at 0 K.", "Only its likeliest places were calculated, so a lower one may have been missed. Only the nearest neighbours are listed, so longer bonds may be left out."], "caution": "Some of these results are doubtful; see the notes after them.", "values": {"host_band_gap_eV": 1.5, "stable_charges": [1, -1], "further_charges_may_be_stable": true, "transition_levels": [{"charges": "+1/-1", "above_valence_band_eV": 0.89, "below_conduction_band_eV": 0.61}], "formation_energy_with_fermi_level_at_valence_band_top_eV": {"+1": 0.37, "-1": 2.15}, "formation_energy_with_fermi_level_in_mid_gap_eV": 1.12, "growth_for_these_energies": {"favours_the_defect": "most", "chemical_potentials_from_elements_at_0_K_eV": {"H": -0.71}, "in_equilibrium_with": ["H₂ gas at 1000 K and 1 bar"]}}, "structure": {"cell": {"a": 14.26, "b": 17.33, "c": 5.833}, "sites": [["Sr", "8a", 0, 0, 0], ["Sr", "16b", 0.0022, 0.1684, 0.5048], ["P", "16b", 0.0808, 0.4988, 1.002], ["P", "16b", 0.0915, 0.1726, 0.9948]], "relaxed_in": "r²SCAN+rVV10", "starting_structure": "a measured one from the Crystallography Open Database"}, "ground_state": {"method": "r²SCAN+rVV10", "program": "our DFT code", "energy_above_hull_meV_per_atom": 0, "magnetic_order": "none"}, "notes_on_the_results": {"notes": ["Aligned by the mean electrostatic potential, HSE06's valence-band top lies 0.24 eV below r²SCAN+rVV10's, and its conduction-band bottom 0.18 eV above r²SCAN+rVV10's, whose gap is 1.07 eV with the supercell's settings. Unless it is said below, a deep level stays put while those edges move, so its depth changes by that edge's shift.", "The level (+1/−1) takes more than one electron at once, but there the charge 0 lies 0.06 eV higher with its electron self-trapped (and its self-interaction taken out), so near that a negative U isn't shown.", "At a charge of +1, it has 1 P at 1.45 Å. At a charge of −1, it has 1 P at 1.48 Å.", "The following capture's numbers are only for information, and aren't settled, since one of its two states is never stable. At a charge of 0 the defect can capture a hole from the valence-band top, which frees 0.95 eV. The atoms then move, by 4.0 amu^½ Å in mass-weighted distance, and give 0.55 eV to phonons, so the emission peaks at 0.40 eV. Of that relaxation, 0.07 eV is the correction for the cell's size, mostly for the ions' polarisation beyond it. The motion and its forces are only those within the cell. By the forces that set off that motion, the phonons' mean energy is 20 meV, and so the Huang–Rhys factor is 27. That makes the band 0.25 eV wide at half its height in the cold, and 0.41 eV at 300 K. The two states' parabolas cross 0.07 eV up, which is the classical barrier to capture without light. Any error in HSE06's gap passes into these energies. This capture is at the level (+1/0), 0.95 eV above the valence-band top and 0.55 eV below the conduction-band bottom. That isn't among the levels above, since the state at a charge of 0 misses being stable by 0.06 eV where it comes nearest. In that state the electron traps itself. 27% of its orbital is on one P, with 34% in all on two more P nearby. The first P's 2 bonds to P, of 2.27 to 2.30 Å, change by between −0.05 and +0.59 Å, and its 6 bonds to Sr, of 3.14 to 3.24 Å, change by between −0.18 and +0.05 Å. At another P, the angle between its two bonds closes from 101° to 84°. A bond breaks between two P, which part from 2.30 to 2.90 Å.", "H is bonded at −1 as it is at +1, so it isn't a hydride there, and the two electrons are on the host.", "With the Fermi level at the valence-band top, the formation energy is 1.32 eV at a charge of 0. By these runs that charge is never stable.", "The remaining notes are on the crystal's structure and ground state.", "At its size, the gap in r²SCAN+rVV10 is typically 20 to 40% too narrow, by our tests, and can be under half the real one."]}, "run_times": {"this_property": ["Our DFT code, r²SCAN single point, 2 runs (14 atoms): 14 s (24 k-points) and 38 s (160 k-points) on 4 vCPUs (AMD EPYC).", "Our DFT code, r²SCAN single point with band energies (14 atoms, 24 k-points, bands at 45 k-points): 9 s on 16 vCPUs (AMD EPYC).", "Our DFT code, r²SCAN single point with band energies, 3 runs (14 atoms): from 17 s (24 k-points, bands at 15 k-points) to 23 s (24 k-points, bands at 26 k-points) on 4 vCPUs (AMD EPYC), summing to 60 s.", "Our DFT code, HSE06 single point with band energies (14 atoms, 75 k-points, bands at 4 k-points): 4.7 min on 16 vCPUs (AMD EPYC).", "Our DFT code, r²SCAN DFPT Γ-point phonons, permittivity and Born charges with their ground state (14 atoms, 81 k-points, further k-points of its own for the field's response): 76 s on 16 vCPUs (AMD EPYC).", "pydefect, finite-size charge corrections, 20 runs: 2 to 4 s each on 4 vCPUs (AMD EPYC), summing to 52 s.", "Its runs, timed or not, include those on the perfect crystal, and any on an element, but not those behind its hull of competing phases."]}}